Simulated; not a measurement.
{"formula": "CaMgGe", "space_group": "P-62m", "property": "effective masses", "method": {"name": "r²SCAN without spin–orbit coupling or phonons, as the bare bands' conductivity masses, averaged over each edge's carriers at 300 K", "program": "The DFT code and BoltzTraP2 26.3.1", "known_error": "Our tests don't cover masses that fail their checks, or that are from a gap under 0.1 eV."}, "notes": ["Carrier masses, by BoltzTraP2 on the DFT code's bands in r²SCAN without spin–orbit coupling, whose gap is 0.09 eV. They are averaged over the carriers in all of a band edge's valleys at 300 K, with one relaxation time. The figures in these notes are only a guide, and aren't given as values."], "caution": "Some of these results are doubtful; see the notes after them.", "structure": {"cell": {"a": 7.312, "c": 4.473}, "sites": [["Ca", "3f", 0.4225, 0, 0], ["Mg", "3g", 0.7481, 0, 0.5], ["Ge", "1a", 0, 0, 0], ["Ge", "2d", "1/3", "2/3", 0.5]], "relaxed_in": "r²SCAN", "starting_structure": "a calculated one from the Open Quantum Materials Database"}, "values": {"electron_mass_mₑ": null, "hole_mass_mₑ": null}, "ground_state": {"method": "r²SCAN", "program": "dft", "energy_above_hull_meV_per_atom": 13, "magnetic_order": "none"}, "notes_on_the_results": {"notes": ["Electrons, whose edge lies at Γ: 0.17 mₑ in the ab plane and 0.084 along c, with a harmonic mean of 0.13. Their density-of-states mass, with all bands and valleys, is 0.11 mₑ. At the edge's own wavevector, the next band lies 1.16 eV higher. Among the states within 0.1 eV of the edge, that vertical distance falls to about 1.12 eV.", "Holes, whose edge lies at Γ: 0.71 mₑ in the ab plane and 0.12 along c, with a harmonic mean of 0.26. Their density-of-states mass, with all bands and valleys, is 0.35 mₑ. At the edge's own wavevector, the next band lies 0.18 eV lower. Among the states within 0.1 eV of the edge, that vertical distance falls to about 0.11 eV.", "With a gap under 0.1 eV the masses are unsure, since a slight error in the levels could close it, or change a light mass greatly.", "The remaining notes are on the crystal's structure and ground state.", "The crystal lies 13 meV per atom above another structure of this formula, one from the Materials Project in space group Pnma.", "In r²SCAN, a gap as narrow as this crystal's is often half the real one, or less."]}, "run_times": {"this_property": ["r²SCAN single point with band energies, 3 runs (9 atoms, 324 k-points): from 13 s (bands at 35 k-points) to 16 s (bands at 92 k-points) on 4 vCPUs (AMD EPYC), summing to 45 s.", "r²SCAN single point with band energies, 3 runs (9 atoms, 324 k-points): from 10 s (bands at 109 k-points) to 15 s (bands at 320 k-points) on 16 vCPUs (AMD EPYC), summing to 37 s.", "BoltzTraP2, band interpolation and Boltzmann transport (9 atoms, 4 bands, 299 irreducible k-points): 15 s on 4 vCPUs (AMD EPYC).", "Together these used 14 vCPU-minutes."]}}